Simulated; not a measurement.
{"formula": "GaAs", "space_group": "F-43m", "property": "point defect", "of": {"defect": "Si on Ga's site"}, "method": {"name": "r²SCAN supercell at one k-point, searched from several starting structures in PBEsol, corrected for its size, and set against HSE06's band edges", "program": "VASP 6.6.1, with our DFT code for the band edges and the permittivity, and pydefect 0.10.1 for the correction", "known_error": "Twenty donors' levels were 0.15 eV from measured ones on average, but the seven deeper than 0.1 eV were 0.4 off and the worst 1.4; formation energies were 0.5 eV off for Schottky and Frenkel pairs, nearly all in halides, and a like calculation of neutral oxygen vacancies was 0.8 eV off."}, "notes": ["A DX centre isn't ruled out, since the search has missed that deep state of charge −1 in other such donors. Only the nearest neighbours are listed, so longer bonds may be left out."], "caution": "Some of these results are doubtful; see the notes after them.", "values": {"host_band_gap_eV": 1.35, "stable_charges": [1, 0], "further_charges_may_be_stable": true, "transition_levels": [{"charges": "+1/0", "above_valence_band_eV": 1.35, "below_conduction_band_eV": 0.01, "kind": "shallow donor"}], "formation_energy_with_fermi_level_at_valence_band_top_eV": {"+1": -0.28, "0": 1.07}, "formation_energy_with_fermi_level_in_mid_gap_eV": 0.4, "growth_for_these_energies": {"favours_the_defect": "most", "chemical_potentials_from_elements_at_0_K_eV": {"Si": -0.16, "Ga": -0.82}, "in_equilibrium_with": ["solid SiAs (structure by analogy)"]}}, "measured": ["Measured on GaAs (F-43m): defect level below the conduction band 5.84 meV, or 0.00584 eV (for Si, shallow donor).", "Measured on GaAs (F-43m): defect level below the conduction band 0.006 eV (for Si, simple donor).", "Measured on GaAs (zincblende, F-43m): defect level below the conduction band 0.0058 eV (for Si, donor, Ga site).", "Measured on GaAs (F-43m): defect level below the conduction band 0.0058 eV (for Si, donor).", "Measured on GaAs (F-43m): defect level below the conduction band 6 meV (for Si, donor)."], "structure": {"cell": {"a": 5.666}, "sites": [["Ga", "4a", 0, 0, 0], ["As", "4c", 0.25, 0.25, 0.25]], "relaxed_in": "r²SCAN", "starting_structure": "a measured one from the Crystallography Open Database"}, "ground_state": {"method": "r²SCAN", "program": "our DFT code", "energy_above_hull_meV_per_atom": 0, "magnetic_order": "none"}, "notes_on_the_results": {"notes": ["Charges from +1 to −3 were calculated, in a supercell of 54 atoms whose images lie 12.0 Å apart. There, at one mean-value k-point, away from Γ, VASP relaxed 17 defect structures with PBEsol, and then, with r²SCAN, the best at each charge that the defect held. A relaxation stops, often at its first step in the second functional, once it is predicted to gain under 4 meV more in the first or 8 meV in the second, and that gain is counted. One that runs out of steps may have up to 50 meV left. The size correction (after Kumagai and Oba) uses a static permittivity of 13.6.", "Aligned by the mean electrostatic potential, HSE06's valence-band top lies 0.16 eV below r²SCAN's, and its conduction-band bottom 0.25 eV above r²SCAN's, whose gap is 0.94 eV with the supercell's settings. Unless it is said below, a deep level stays put while those edges move, so its depth changes by that edge's shift.", "With r²SCAN, VASP also ran the states that are stable or nearly so in a larger supercell, of 128 atoms whose images lie 16.0 Å apart, but at a charge of 0, a carrier that was held in the first cell didn't stay localised there. So they all keep the first cell's energies, of which that state's is less sure than usual.", "The level (+1/0) is shallow: no deeper state of its electron was found by a search that began in PBEsol, and a hydrogen-like model with a calculated band mass of 0.072 free-electron masses binds it by under 0.01 eV.", "At a charge of +1, it has 4 As at 2.40 Å, where Ga had 4 As at 2.45 Å.", "With the Fermi level at the valence-band top, the formation energy is 3.27 eV at a charge of −1, 5.67 eV at −2 and 8.31 eV at −3. By these runs those charges are never stable, and in a larger cell the defect may not keep them.", "With the Fermi level less than 0.28 eV above the valence-band top its energy is below zero, so it would form until it had pushed the Fermi level back.", "The remaining notes are on the crystal's structure and ground state.", "At its size, the gap in r²SCAN is typically 20 to 40% too narrow, by our tests, and can be under half the real one."]}, "run_times": {"this_property": ["Our DFT code, r²SCAN single point (2 atoms, 6×6×6 k-mesh): 3 s on 4 vCPUs (AMD EPYC).", "Our DFT code, HSE06 single point with band energies (2 atoms, 7×7×7 k-mesh, bands at 1 k-point): 8 s on 16 vCPUs (AMD EPYC).", "Our DFT code, r²SCAN single point with band energies (2 atoms, 7×7×7 k-mesh, bands at 4 k-points): 4 s on 4 vCPUs (AMD EPYC).", "Our DFT code, r²SCAN DFPT Γ-point phonons, permittivity and Born charges with their ground state (2 atoms, 8×8×8 k-mesh, 8×8×8 k-mesh for the density and further k-points of its own for the field's response): 16 s on 4 vCPUs (Intel Xeon).", "pydefect, finite-size charge corrections, 23 runs: 2 to 3 s each on 4 vCPUs, summing to 49 s.", "Its runs, timed or not, include those on the perfect crystal, and any on an element, but not those behind its hull of competing phases."]}}